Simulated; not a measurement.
{"formula": "Ba6ON2F3", "space_group": "C2/m", "property": "Bader charges", "method": {"name": "r²SCAN, with Bader's analysis of the density", "program": "our DFT code", "known_error": "In our tests on over 100 crystals, our DFT code's and VASP's mean charges of an element differed by 0.01 e in the median, and by about 0.3 e at most, in perchlorates, where our DFT code's match a calculation with all the electrons."}, "notes": ["A Bader charge is not an oxidation state: in a salt it's usually smaller, and in an alloy it also counts how the atoms share the space.", "Our own script averages the atoms' charges, and gives any maximum of the density on a bond between two like atoms of a non-metal or metalloid to those atoms.", "Electrons between the atoms, as in an electride, count as an atom's unless the density has a maximum there."], "values": {"mean_charges_e": {"Ba": 1.32, "O": -1.49, "N": -1.87, "F": -0.91}, "mean_basin_volumes_Å3": {"Ba": 27.0, "O": 17.0, "N": 19.9, "F": 16.0}}, "structure": {"cell": {"a": 6.854, "b": 11.864, "c": 6.941, "beta": 109.23}, "sites": [["Ba", "4i", 0.2587, 0, 0.7694], ["Ba", "8j", 0.2439, 0.1673, 0.23], ["O", "2a", 0, 0, 0], ["N", "4g", 0, 0.3343, 0], ["F", "2d", 0, 0.5, 0.5], ["F", "4h", 0, 0.1728, 0.5]], "relaxed_in": "r²SCAN", "starting_structure": "a calculated one from the Alexandria database"}, "ground_state": {"method": "r²SCAN", "program": "our DFT code", "energy_above_hull_meV_per_atom": 39, "magnetic_order": "none"}, "notes_on_the_results": {"notes": ["The remaining notes are on the crystal's structure and ground state.", "The ground state's Fermi level lies about 0.6 eV above a gap of about 1.2 eV, with 1 electron between them for every 12 atoms."]}, "run_times": {"this_property": ["Our DFT code, r²SCAN single point with Bader charges (12 atoms, 360 k-points): 16 s on 16 vCPUs (AMD EPYC)."]}}